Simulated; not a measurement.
{"formula": "Y2Co2Ga", "space_group": "Immm", "property": "orbital make-up of the electronic states", "method": {"name": "r²SCAN, with Löwdin's projections of the states", "program": "our DFT code", "known_error": "In our tests on 61 crystals, our DFT code and VASP agreed within 0.05 eV on a centre and 1 point on a share nine times in ten, but another choice of orbitals often changes a share by 10 to 60% of itself, and typically moves a centre by 0.1 eV, or by 0.3 for an early metal's d and 0.7 for a metal's p."}, "notes": ["Our DFT code projects the states on free atoms' orbitals, made orthogonal by Löwdin's method, and our own script averages over energy, so counts and shares are approximate.", "A shell's centre is the mean energy of the middle 80% of its filled states, over all its element's atoms, and its marks are the means around their 10% and 90% points. Its count includes its share of the bonds, so a formally empty shell has one too.", "Energies are from the Fermi level, and states are counted down to −12 eV, or −17 for Y 4d, Ga 4s and Ga 4p. A shell may have gaps between its marks, so its centre is a mean and needn't be a level. Weight in a distant band can pull a mark far out, and the centre too.", "Densities of states are of both spins, and are converged to about 5%, except beside narrow peaks and in dips. Those at the Fermi level are averaged over about 0.1 eV, so beside a steep edge they take in its tail.", "The rest of the states lies in shells that aren't named, such as most elements' outer s, or in no orbital, as between the atoms. Most metals' empty p shells aren't projected on, so their neighbours' counts and shares take in part of that weight.", "The d shell of Y is wide enough to take in part of the neighbours' states, so its weight in the filled states and at the Fermi level can be too high.", "The remaining notes are on the crystal's structure and ground state.", "r²SCAN puts the magnetic metals Cr, Fe and Co too low in energy beside many of their compounds, so one that has been made can seem unstable, most of all where that element is among its competing phases.", "r²SCAN can give a metal moments that are too large, or that the real one lacks, and can choose the wrong order."], "structure": {"cell": {"a": 4.281, "b": 5.018, "c": 8.775}, "sites": [["Y", "4i", 0, 0, 0.3071], ["Co", "4g", 0, 0.2631, 0], ["Ga", "2b", 0, 0.5, 0.5]], "relaxed_in": "r²SCAN", "starting_structure": "a calculated one from the Materials Project"}, "values": {"filled_shells": {"Y 4d": {"electrons_per_atom": 2.1, "centre_eV": -2.09, "lower_mark_eV": -5.0, "upper_mark_eV": -0.5}, "Co 3d": {"electrons_per_atom": 7.8, "centre_eV": -2.17, "lower_mark_eV": -3.5, "upper_mark_eV": -0.9}, "Ga 4s": {"electrons_per_atom": 1.2, "centre_eV": -6.94, "lower_mark_eV": -7.9, "upper_mark_eV": -3.1}, "Ga 4p": {"electrons_per_atom": 2.7, "centre_eV": -2.52, "lower_mark_eV": -4.6, "upper_mark_eV": -0.5}}, "states_at_the_fermi_level_per_eV_per_atom": 0.35, "mean_states_per_eV_per_atom_in_ranges_from_the_fermi_level": {"−1.5 to 0 eV": 1.03, "−0.3 to 0 eV": 0.46, "0 to 0.3 eV": 0.51, "0 to 1.5 eV": 0.94}, "shares_at_the_fermi_level_percent": {"Y 4d": 38, "Co 3d": 30, "Ga 4p": 19, "Ga 4s": 1, "the rest": 12}, "states_at_the_fermi_level_per_eV_per_atom_of_its_element": {"Y 4d": 0.33, "Co 3d": 0.27, "Ga 4s": 0.014, "Ga 4p": 0.33}}, "ground_state": {"method": "r²SCAN", "program": "our DFT code", "energy_above_hull_meV_per_atom": 70, "magnetic_order": "ferromagnetic"}, "notes_on_the_results": {"notes": ["Within 1.5 eV of the Fermi level the density of states, per eV and atom and averaged over about 0.1 eV, is highest (1.63) at −1.05 eV. It stays above half of that from −1.58 to −0.68 eV, which reaches beyond those 1.5 eV. Within 1.5 eV of the Fermi level it is lowest (0.35) at +0.05 eV."]}, "run_times": {"this_property": ["Our DFT code, r²SCAN single point with density of states (5 atoms, 9×9×9 k-mesh, 17×17×17 k-mesh for the density of states, spin-polarised): 59 s on 16 vCPUs (Intel Xeon)."]}}